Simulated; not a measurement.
{"material": "amorphous Ge₀.₉Zr₀.₁O₂ on monolayer MoS₂", "family": "amorphous insulators on monolayer channels", "design": {"channel": "MoS2", "host": "Ge", "guest": "Zr", "share": 0.1, "nitrogen": 0}, "what": "one periodic stack of amorphous Ge₀.₉Zr₀.₁O₂ and monolayer MoS₂, with two interfaces", "formula": "Mo12Zr4Ge37H8O86S24", "method": "A stack is periodic, with one perfect trigonal prismatic sheet of 12 formula units between the two faces of a film of the insulator. The film was melted and quenched alone by the learned potential PET-MAD, with every mass set to 25 u, and four hydrogens on each face, which extra anions balance (two H₂O in an oxide). Restraints kept it within 21 Å, the anions apart, and each hydrogen on an anion near its face. That potential, with D3's dispersion, laid the sheet on the film and set the stack's height. Then r²SCAN+rVV10 relaxed its atoms for up to about eight steps at Γ, and r²SCAN at one other k-point lined up the sheet and the film's middle by the potentials at their atoms. The insulator's edges are medians over 6 cells of the glass alone, which PET-MAD quenched and r²SCAN relaxed. They are from PBE0 with 1/ε∞ of exact exchange, in one snapshot of PET-MAD's zero-point and 300 K vibrations. The sheet is cut from the 2H crystal, as r²SCAN+rVV10 relaxes that. Its edges are the free sheet's in HSE06, each moved as spin–orbit coupling moves r²SCAN's. The code is our DFT code, but for the crystal, the spin–orbit shifts and the glass's ε∞, which are VASP's.", "check_against_measurements": {"summary": "This method failed its check, against 20 barriers for holes by photoemission on MoS₂ and WS₂ of one or more layers. A change of insulator was 1.31 eV off (root mean square), where 0.5 was allowed and predicting no change gives 1.28. The values were 1.0 eV off, and the worst, one each of TiO₂ and ZnO, 2.5 eV. Three changes of channel on silica were 0.95 eV off, against 0.57. Six conduction edges by internal photoemission were from 0.4 eV too low to 1.4 eV too high. These figures are from before hydrogen was tethered to the anions in the melt. The channel's gap, which the barrier for electrons subtracts, is unchecked, as are the density, the permittivity and the bonds.", "properties": {}}, "caveats": ["The barriers rest on the dipoles of the film's faces, which the potential and the assumed amount of hydrogen set, and the standard errors leave that out. The potential feels no long-range field, and nothing keeps a film unpolarised. So a stack's barriers are for the film's middle, between faces whose own can differ by 2 eV. An insulator that is grown on a sheet may meet it quite differently, and its screening of the sheet's gap isn't included.", "A stack has a gap if r²SCAN gives it over 0.3 eV at its one k-point. The others are averaged in, and the mean is unsound if they are the majority.", "By our own rule, a cell is partly crystallised if its cations' strongest Bragg peak is over half a perfect crystal's. Glassy ones have 0.15 to 0.4 of it, and some lie between.", "The hybrid's gaps of these glasses can miss those of real films by about 2 eV either way. Silica's is 9.9 eV against a measured 8.9 (Afanas'ev and Stesmans, 2000).", "The quick quench leaves defects in some films, such as molecules of water, or silicon with under four anions."], "this_stack": {"electron_barrier_ev": 1.405, "hole_barrier_ev": 3.03, "r2scan_gap_at_one_k_point_ev": 2.122}, "mean_of_all_stacks": {"electron_barrier_ev": 1.04, "hole_barrier_ev": 3.397, "percent_with_a_gap": 100.0}, "partly_crystallised": false, "strongest_bragg_peak_of_the_cations": 0.175, "closest_pair_across_without_hydrogen": {"atoms": "S–O", "angstrom": 2.91}, "hydrogens_on_no_anion": 0, "oxygens_with_two_or_more_hydrogens": 0, "quench_ps": 14.4, "structure_from_learned_potential": {"lattice_angstrom": [[11.0, 0.0, 0.0], [-5.5, 9.526, 0.0], [0.0, 0.0, 28.253]], "sites_fractional": [["Mo", 0.1738, 0.6613, 0.0578], ["S", 0.8404, 0.3263, 0.0031], ["S", 0.842, 0.3292, 0.1135], ["Mo", 0.3414, 0.9942, 0.0589], ["S", 0.0076, 0.6624, 0.0031], ["S", 0.0075, 0.6603, 0.1131], ["Mo", 0.1724, 0.16, 0.0588], ["S", 0.8418, 0.8287, 0.0034], ["S", 0.8399, 0.8271, 0.1137], ["Mo", 0.34, 0.4942, 0.0579], ["S", 0.0066, 0.1606, 0.0037], ["S", 0.0065, 0.1618, 0.1138], ["Mo", 0.5074, 0.8286, 0.058], ["S", 0.1732, 0.4939, 0.0028], ["S", 0.174, 0.4953, 0.1129], ["Mo", 0.5087, 0.3272, 0.0587], ["S", 0.1732, 0.9932, 0.0044], ["S", 0.1737, 0.9941, 0.114], ["Mo", 0.6751, 0.6611, 0.058], ["S", 0.3403, 0.3256, 0.0041], ["S", 0.34, 0.3283, 0.1129], ["Mo", 0.8406, 0.9942, 0.0588], ["S", 0.5076, 0.6611, 0.0029], ["S", 0.5073, 0.6619, 0.1124], ["Mo", 0.6756, 0.161, 0.0591], ["S", 0.3407, 0.8289, 0.003], ["S", 0.3402, 0.8266, 0.1133], ["Mo", 0.8419, 0.4941, 0.0577], ["S", 0.5103, 0.1608, 0.0046], ["S", 0.5087, 0.1617, 0.1141], ["Mo", 0.0065, 0.8269, 0.0589], ["S", 0.674, 0.4935, 0.003], ["S", 0.677, 0.4953, 0.1128], ["Mo", 0.0068, 0.3275, 0.0582], ["S", 0.6754, 0.9954, 0.0035], ["S", 0.6736, 0.9935, 0.1138], ["Ge", 0.6648, 0.5419, 0.315], ["O", 0.4909, 0.7887, 0.6846], ["Zr", 0.2111, 0.1723, 0.7618], ["Ge", 0.2659, 0.1814, 0.8859], ["Ge", 0.5424, 0.9447, 0.7681], ["O", 0.1812, 0.32, 0.7326], ["O", 0.0368, 0.4287, 0.8641], ["O", 0.3701, 0.8261, 0.3051], ["O", 0.4703, 0.7551, 0.225], ["O", 0.9929, 0.6005, 0.5168], ["O", 0.6924, 0.7734, 0.419], ["O", 0.3646, 0.8305, 0.7534], ["Ge", 0.2618, 0.9996, 0.6701], ["O", 0.3533, 0.2042, 0.2171], ["O", 0.1066, 0.5201, 0.7762], ["O", 0.7867, 0.3498, 0.4531], ["O", 0.3346, 0.361, 0.8994], ["O", 0.1494, 0.4932, 0.5812], ["Ge", 0.0425, 0.3157, 0.5639], ["O", 0.4068, 0.7758, 0.4171], ["O", 0.8646, 0.9158, 0.2576], ["Ge", 0.4916, 0.8969, 0.2581], ["O", 0.0395, 0.0959, 0.8052], ["O", 0.8827, 0.2402, 0.7888], ["O", 0.9103, 0.4816, 0.3562], ["O", 0.9418, 0.2656, 0.3905], ["Ge", 0.0402, 0.4381, 0.3709], ["O", 0.1355, 0.5419, 0.4181], ["O", 0.5345, 0.0603, 0.8095], ["O", 0.3689, 0.2729, 0.4969], ["Ge", 0.9516, 0.9479, 0.5003], ["Ge", 0.9531, 0.055, 0.8588], ["Ge", 0.5143, 0.4846, 0.6334], ["O", 0.6661, 0.1974, 0.367], ["O", 0.217, 0.9644, 0.2833], ["Zr", 0.5397, 0.2513, 0.8092], ["O", 0.1105, 0.7495, 0.3509], ["O", 0.2086, 0.5737, 0.688], ["O", 0.3483, 0.9868, 0.3803], ["O", 0.5176, 0.3784, 0.5869], ["O", 0.4332, 0.7367, 0.5908], ["O", 0.2316, 0.4105, 0.242], ["O", 0.3135, 0.1668, 0.8277], ["O", 0.4691, 0.1361, 0.5632], ["O", 0.317, 0.4863, 0.8189], ["Ge", 0.631, 0.8253, 0.856], ["O", 0.7268, 0.3155, 0.8515], ["Ge", 0.4596, 0.9901, 0.5331], ["O", 0.9569, 0.0022, 0.4412], ["O", 0.9386, 0.3321, 0.7003], ["Ge", 0.8556, 0.2751, 0.8462], ["O", 0.688, 0.414, 0.283], ["Ge", 0.9353, 0.6511, 0.3651], ["O", 0.6211, 0.5137, 0.469], ["O", 0.668, 0.2918, 0.6462], ["O", 0.8095, 0.8848, 0.8663], ["Ge", 0.3736, 0.0902, 0.2548], ["O", 0.2308, 0.8259, 0.6655], ["O", 0.8886, 0.6673, 0.4221], ["O", 0.8334, 0.7678, 0.5041], ["O", 0.548, 0.5917, 0.2959], ["O", 0.1851, 0.8096, 0.4557], ["Ge", 0.3037, 0.6075, 0.4417], ["Ge", 0.4467, 0.4874, 0.8572], ["O", 0.1494, 0.4476, 0.3254], ["O", 0.3509, 0.4705, 0.6274], ["O", 0.1167, 0.9934, 0.5202], ["O", 0.622, 0.01, 0.5463], ["Ge", 0.2646, 0.8879, 0.3298], ["Ge", 0.4449, 0.4478, 0.4847], ["O", 0.5429, 0.9002, 0.8862], ["Ge", 0.8824, 0.418, 0.5059], ["O", 0.6778, 0.2987, 0.7436], ["Ge", 0.1717, 0.7205, 0.5085], ["O", 0.8837, 0.0306, 0.5351], ["Ge", 0.5689, 0.7797, 0.632], ["O", 0.2314, 0.0683, 0.6198], ["O", 0.4658, 0.1604, 0.3063], ["O", 0.9446, 0.1995, 0.2757], ["O", 0.1977, 0.2159, 0.3145], ["O", 0.252, 0.6896, 0.8641], ["O", 0.3662, 0.1261, 0.9181], ["O", 0.3678, 0.4936, 0.4374], ["O", 0.6034, 0.84, 0.7957], ["O", 0.6755, 0.0497, 0.7261], ["O", 0.6357, 0.6643, 0.6313], ["O", 0.4466, 0.0035, 0.2237], ["Ge", 0.6167, 0.2922, 0.5881], ["O", 0.2715, 0.6353, 0.5011], ["Ge", 0.7771, 0.2196, 0.4148], ["O", 0.8329, 0.6874, 0.3253], ["Ge", 0.3308, 0.5561, 0.5768], ["Ge", 0.7535, 0.6778, 0.4518], ["Zr", 0.2642, 0.1556, 0.5547], ["O", 0.5353, 0.42, 0.6864], ["O", 0.4665, 0.0227, 0.4722], ["O", 0.4373, 0.5425, 0.5336], ["Ge", 0.1239, 0.308, 0.2882], ["O", 0.0869, 0.0829, 0.9001], ["Ge", 0.7932, 0.2284, 0.7358], ["O", 0.8749, 0.1537, 0.8804], ["Ge", 0.5475, 0.268, 0.6963], ["Ge", 0.1111, 0.4286, 0.7239], ["O", 0.8394, 0.9844, 0.3502], ["Ge", 0.8252, 0.0242, 0.2916], ["Ge", 0.7758, 0.0458, 0.5759], ["O", 0.5222, 0.4989, 0.1959], ["O", 0.4428, 0.0885, 0.6822], ["O", 0.7224, 0.9398, 0.6255], ["O", 0.6022, 0.4264, 0.3649], ["Ge", 0.8012, 0.9562, 0.4102], ["O", 0.429, 0.2412, 0.7503], ["Ge", 0.1983, 0.545, 0.8277], ["O", 0.8892, 0.2158, 0.5977], ["O", 0.7202, 0.047, 0.4332], ["O", 0.9786, 0.3309, 0.5083], ["O", 0.5434, 0.6558, 0.8804], ["Ge", 0.3187, 0.7543, 0.6961], ["O", 0.7584, 0.3676, 0.5508], ["O", 0.6618, 0.0062, 0.2786], ["O", 0.2867, 0.8568, 0.5485], ["Zr", 0.43, 0.5623, 0.2398], ["O", 0.169, 0.0215, 0.7172], ["O", 0.16, 0.2558, 0.5615], ["O", 0.5515, 0.4314, 0.8322], ["Ge", 0.6164, 0.2943, 0.3324], ["Ge", 0.3538, 0.9, 0.4308], ["H", 0.4997, 0.402, 0.1981], ["H", 0.1524, 0.1176, 0.3062], ["H", 0.8698, 0.8477, 0.2781], ["H", 0.2924, 0.1551, 0.1907], ["H", 0.3272, 0.0257, 0.9164], ["H", 0.5468, 0.975, 0.8661], ["H", 0.0531, 0.4334, 0.898], ["H", 0.3531, 0.7515, 0.8686]]}, "structure_after_r2scan": {"lattice_angstrom": [[11.0, 0.0, 0.0], [-5.5, 9.526, 0.0], [0.0, 0.0, 28.253]], "sites_fractional": [["Mo", 0.1843, 0.6561, 0.0604], ["S", 0.8511, 0.3216, 0.0054], ["S", 0.8517, 0.3232, 0.1162], ["Mo", 0.3514, 0.9893, 0.0611], ["S", 0.0173, 0.6563, 0.0053], ["S", 0.0174, 0.6547, 0.116], ["Mo", 0.1831, 0.1551, 0.0609], ["S", 0.8509, 0.8226, 0.0056], ["S", 0.8493, 0.8211, 0.1164], ["Mo", 0.3506, 0.4893, 0.0602], ["S", 0.0166, 0.1553, 0.0058], ["S", 0.017, 0.1557, 0.1164], ["Mo", 0.5173, 0.8229, 0.0602], ["S", 0.1834, 0.4887, 0.005], ["S", 0.185, 0.4901, 0.1158], ["Mo", 0.518, 0.3221, 0.0607], ["S", 0.1827, 0.9874, 0.0064], ["S", 0.1841, 0.9889, 0.1165], ["Mo", 0.6838, 0.6554, 0.0605], ["S", 0.3503, 0.321, 0.0059], ["S", 0.3501, 0.3226, 0.1153], ["Mo", 0.8504, 0.9886, 0.0611], ["S", 0.5175, 0.6559, 0.0049], ["S", 0.5169, 0.6569, 0.1151], ["Mo", 0.6851, 0.1556, 0.0613], ["S", 0.3507, 0.8235, 0.0051], ["S", 0.3508, 0.8219, 0.1158], ["Mo", 0.8511, 0.4888, 0.0603], ["S", 0.5197, 0.1555, 0.0063], ["S", 0.5184, 0.1563, 0.1164], ["Mo", 0.0164, 0.8215, 0.0613], ["S", 0.6837, 0.4885, 0.0051], ["S", 0.6857, 0.4892, 0.1154], ["Mo", 0.0177, 0.3224, 0.0609], ["S", 0.6852, 0.9898, 0.0055], ["S", 0.6832, 0.9878, 0.1164], ["Ge", 0.6461, 0.5294, 0.3171], ["O", 0.4934, 0.7989, 0.6822], ["Zr", 0.2168, 0.1829, 0.7618], ["Ge", 0.2724, 0.1902, 0.8865], ["Ge", 0.5473, 0.9532, 0.7666], ["O", 0.1851, 0.3272, 0.7304], ["O", 0.0415, 0.4331, 0.8621], ["O", 0.3568, 0.8226, 0.3059], ["O", 0.4577, 0.7444, 0.2275], ["O", 0.9871, 0.6016, 0.5154], ["O", 0.6867, 0.7724, 0.4193], ["O", 0.3692, 0.8372, 0.7523], ["Ge", 0.2611, 0.0052, 0.6702], ["O", 0.3591, 0.2104, 0.2189], ["O", 0.1136, 0.5282, 0.7743], ["O", 0.7804, 0.3485, 0.4523], ["O", 0.3441, 0.3704, 0.8995], ["O", 0.1462, 0.4967, 0.5802], ["Ge", 0.0392, 0.3197, 0.5626], ["O", 0.403, 0.7803, 0.4163], ["O", 0.8415, 0.8994, 0.2578], ["Ge", 0.4785, 0.8883, 0.2588], ["O", 0.0455, 0.107, 0.8046], ["O", 0.8878, 0.2493, 0.787], ["O", 0.9038, 0.4798, 0.3553], ["O", 0.9397, 0.2668, 0.3911], ["Ge", 0.0347, 0.4371, 0.369], ["O", 0.1336, 0.5466, 0.4147], ["O", 0.5397, 0.0689, 0.8077], ["O", 0.363, 0.2741, 0.4959], ["Ge", 0.9488, 0.95, 0.4991], ["Ge", 0.9585, 0.0619, 0.8581], ["Ge", 0.5098, 0.4847, 0.6319], ["O", 0.6628, 0.1916, 0.3667], ["O", 0.2084, 0.9678, 0.2832], ["Zr", 0.5451, 0.2596, 0.8089], ["O", 0.0987, 0.7521, 0.3501], ["O", 0.2142, 0.5812, 0.6861], ["O", 0.3375, 0.989, 0.3803], ["O", 0.513, 0.379, 0.5853], ["O", 0.4313, 0.7386, 0.5891], ["O", 0.2245, 0.3932, 0.2411], ["O", 0.3208, 0.1786, 0.8278], ["O", 0.4632, 0.1377, 0.5618], ["O", 0.3172, 0.4827, 0.8175], ["Ge", 0.6371, 0.8342, 0.8543], ["O", 0.7314, 0.3219, 0.8503], ["Ge", 0.4537, 0.9902, 0.5324], ["O", 0.9543, 0.9995, 0.4394], ["O", 0.9426, 0.3407, 0.6986], ["Ge", 0.86, 0.2812, 0.8446], ["O", 0.6739, 0.406, 0.284], ["Ge", 0.9248, 0.6473, 0.3648], ["O", 0.6162, 0.5142, 0.4695], ["O", 0.6648, 0.2937, 0.6447], ["O", 0.8154, 0.8905, 0.8638], ["Ge", 0.367, 0.0836, 0.2531], ["O", 0.2289, 0.8312, 0.6658], ["O", 0.8808, 0.6621, 0.4225], ["O", 0.8308, 0.7699, 0.504], ["O", 0.5264, 0.5763, 0.2987], ["O", 0.1791, 0.8123, 0.4553], ["Ge", 0.2997, 0.6105, 0.4398], ["Ge", 0.452, 0.4935, 0.8561], ["O", 0.1373, 0.4412, 0.3222], ["O", 0.3461, 0.4702, 0.6261], ["O", 0.1124, 0.9956, 0.5206], ["O", 0.6167, 0.0154, 0.5479], ["Ge", 0.2548, 0.8897, 0.3295], ["Ge", 0.4392, 0.449, 0.4835], ["O", 0.5497, 0.9074, 0.8855], ["Ge", 0.8772, 0.4193, 0.5046], ["O", 0.6818, 0.3067, 0.7418], ["Ge", 0.1659, 0.721, 0.5075], ["O", 0.8761, 0.0348, 0.5305], ["Ge", 0.5684, 0.7828, 0.6301], ["O", 0.2321, 0.0745, 0.6196], ["O", 0.4657, 0.1424, 0.3044], ["O", 0.9345, 0.1892, 0.274], ["O", 0.1826, 0.2079, 0.3184], ["O", 0.2577, 0.6933, 0.8619], ["O", 0.3719, 0.1344, 0.9185], ["O", 0.3642, 0.4964, 0.436], ["O", 0.6094, 0.8495, 0.794], ["O", 0.6798, 0.0581, 0.7243], ["O", 0.6311, 0.6642, 0.6302], ["O", 0.4308, 0.9889, 0.2223], ["Ge", 0.6117, 0.2924, 0.5868], ["O", 0.2643, 0.635, 0.4992], ["Ge", 0.7739, 0.2181, 0.4146], ["O", 0.8134, 0.6768, 0.3272], ["Ge", 0.3272, 0.5577, 0.576], ["Ge", 0.749, 0.6779, 0.4521], ["Zr", 0.261, 0.1592, 0.5542], ["O", 0.53, 0.4197, 0.6848], ["O", 0.4623, 0.0237, 0.4716], ["O", 0.4324, 0.5444, 0.5323], ["Ge", 0.1133, 0.2972, 0.2876], ["O", 0.0926, 0.0921, 0.8994], ["Ge", 0.7974, 0.2365, 0.7342], ["O", 0.8755, 0.157, 0.8782], ["Ge", 0.5478, 0.2713, 0.6957], ["Ge", 0.1155, 0.4361, 0.7221], ["O", 0.8314, 0.9821, 0.3498], ["Ge", 0.8116, 0.0161, 0.291], ["Ge", 0.7741, 0.0485, 0.5741], ["O", 0.5303, 0.5016, 0.199], ["O", 0.4423, 0.0915, 0.6818], ["O", 0.7257, 0.9388, 0.6226], ["O", 0.5831, 0.409, 0.3658], ["Ge", 0.7966, 0.9547, 0.4097], ["O", 0.4334, 0.247, 0.75], ["Ge", 0.2039, 0.5485, 0.8259], ["O", 0.8864, 0.2178, 0.5963], ["O", 0.7185, 0.0468, 0.4341], ["O", 0.9755, 0.3343, 0.5069], ["O", 0.5438, 0.6639, 0.8776], ["Ge", 0.321, 0.7618, 0.6951], ["O", 0.7556, 0.3706, 0.5503], ["O", 0.649, 0.0009, 0.2788], ["O", 0.2814, 0.856, 0.5478], ["Zr", 0.4206, 0.5516, 0.2397], ["O", 0.1714, 0.0313, 0.7172], ["O", 0.1552, 0.2583, 0.5605], ["O", 0.5602, 0.4417, 0.831], ["Ge", 0.6055, 0.2831, 0.3326], ["Ge", 0.3477, 0.9025, 0.43], ["H", 0.5186, 0.4084, 0.2002], ["H", 0.1513, 0.1136, 0.3071], ["H", 0.8493, 0.8341, 0.2791], ["H", 0.2914, 0.1726, 0.1934], ["H", 0.3237, 0.034, 0.9231], ["H", 0.5531, 0.9841, 0.867], ["H", 0.0564, 0.4449, 0.896], ["H", 0.3579, 0.7535, 0.8684]]}, "definitions": "The barrier for holes is the channel's valence edge less the insulator's, and that for electrons is the insulator's conduction edge less the channel's. By our own rule, the glass's valence edge passes over one filled level for every 20 anions, which in oxides usually puts it 0.2 to 0.7 eV under the highest, and with nitrogen can put it further. Its conduction edge passes over up to as many empty levels that are spread over fewer than ten atoms.", "run_times": ["r²SCAN and HSE06 on the channel in our DFT code, 2 runs (3 to 12 atoms): 8 to 30 s each on 16 vCPUs (AMD EPYC, Intel Xeon).", "melt, quench and vibrations of the glass with PET-MAD, 6 runs (114 atoms): 2,086 to 2,244 s each on 4 vCPUs (AMD EPYC).", "r²SCAN relaxation of the glass in our DFT code, 6 runs (114 atoms): 181 to 609 s each on 16 vCPUs (AMD EPYC, Intel Xeon).", "levels of the glass in our DFT code, once with HSE06 and twice with dielectric-dependent PBE0, 6 runs (114 atoms): 412 to 1,887 s each on 16 vCPUs (AMD EPYC, Intel Xeon).", "melt and quench of the film with PET-MAD, 16 runs (135 atoms): 2,010 to 2,545 s each on 4 vCPUs (AMD EPYC).", "relaxation of the sheet on the film with PET-MAD and D3, 16 runs (171 atoms): 427 to 682 s each on 4 vCPUs (AMD EPYC).", "r²SCAN+rVV10 relaxation of the stack in our DFT code, 16 runs (171 atoms): 68 to 166 s each on 16 vCPUs (AMD EPYC, Intel Xeon)."]}